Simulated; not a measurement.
{"formula": "PtZn2In", "space_group": "P6_3/mmc", "property": "plasma frequency and Fermi velocity", "method": {"name": "r²SCAN", "program": "The DFT code and BoltzTraP2 26.3.1", "known_error": "In our tests on 28 metals, its plasma frequencies missed the measured ones by 13% in the median and were mostly too high, most of all in the magnets Fe and FeSn, at 1.7 and 2.6 times the measured."}, "notes": ["BoltzTraP2 interpolated the bands from 765 irreducible k-points. The sums over the Fermi surface are at 300 K, without spin–orbit coupling. The plasma frequency is Drude's, unscreened. All electrons are taken to have one mean free path λ, which isn't calculated. Correlations that make electrons heavier are left out."], "structure": {"cell": {"a": 4.524, "c": 7.87}, "sites": [["Pt", "2c", "1/3", "2/3", 0.25], ["Zn", "4f", "1/3", "2/3", 0.5761], ["In", "2b", 0, 0, 0.25]], "relaxed_in": "r²SCAN", "starting_structure": "a calculated one from the Alexandria database"}, "values": {"plasma_frequency_eV": 6.3, "rms_fermi_velocity_1e5_m_per_s": 10.9, "resistivity_times_mean_free_path_1e-16_ohm_m2": 13.8, "lowest_plasma_frequency_eV": 4.86, "highest_plasma_frequency_eV": 6.91, "resistivity_times_mean_free_path_along_best_axis_1e-16_ohm_m2": 11.8, "resistivity_times_mean_free_path_along_worst_axis_1e-16_ohm_m2": 20.8}, "ground_state": {"method": "r²SCAN", "program": "dft", "energy_above_hull_meV_per_atom": 127, "magnetic_order": "none"}, "notes_on_the_results": {"notes": ["The plasma frequency is 6.91 eV in the ab plane and 4.86 along c, with a root mean square of 6.30. On their own k-mesh, these sums have 0.22 states per eV and atom at the Fermi level.", "The resistivity times λ is 11.8 × 10⁻¹⁶ Ω m² in the ab plane and 20.8 along c, with a harmonic mean of 13.8."]}, "run_times": {"this_property": ["r²SCAN single point with band energies, 2 runs (8 atoms, 405 k-points): 13 s (bands at 56 k-points) and 19 s (bands at 135 k-points) on 4 vCPUs (Intel Xeon).", "r²SCAN single point with band energies, 5 runs (8 atoms, 405 k-points): from 5 s (bands at 308 k-points) to 24 s (bands at 320 k-points) on 16 vCPUs, summing to 85 s.", "BoltzTraP2, band interpolation and Boltzmann transport, 4 runs (8 atoms, 6 bands): from 10 s (56 irreducible k-points) to 14 s (765 irreducible k-points) on 4 vCPUs (AMD EPYC), summing to 46 s.", "Together these used 28 vCPU-minutes."]}}